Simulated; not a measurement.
{"formula": "Sr2Ca2P2O", "space_group": "I4/mmm", "property": "spin–orbit splittings at the band edges", "method": {"name": "r²SCAN with spin–orbit coupling", "program": "dft", "known_error": "In our tests on 11 semiconductors with no atom heavier than tellurium, r²SCAN's split-off energies were typically 5% under the measured ones (in Carrier and Wei, arXiv:cond-mat/0403409), while its gaps are usually too narrow, and its spin splittings have had only one test against measurement (Sakano et al., arXiv:1205.3005)."}, "notes": ["The bands, and so the gap, were made self-consistent with spin–orbit coupling, with no atom moved.", "The crystal has an inversion, which with time reversal keeps every level twofold, so no band's spins are split.", "Coordinates of k are in the reciprocal axes of the conventional cell.", "The remaining notes are on the crystal's structure and ground state.", "The gap in r²SCAN is typically 20 to 30% too narrow, by our tests."], "values": {"r²SCAN_gap_without_the_coupling_eV": 1.51, "r²SCAN_gap_with_the_coupling_eV": 1.48, "valence_top_at": "zone-boundary point k = (0, 0, 1)", "conduction_bottom_at": "zone-boundary point k = (0, 0, 1)", "valence_spin_splitting_meV": 0, "valence_spin_splitting_coefficient_α_eV_Å": 0, "conduction_spin_splitting_meV": 0, "conduction_spin_splitting_coefficient_α_eV_Å": 0}, "structure": {"cell": {"a": 4.56, "c": 15.808}, "sites": [["Sr", "4e", 0, 0, 0.1716], ["Ca", "4c", 0, 0.5, 0], ["P", "4e", 0, 0, 0.369], ["O", "2a", 0, 0, 0]], "relaxed_in": "r²SCAN", "starting_structure": "a calculated one, made by putting other elements into a structure from the Materials Project or the Crystallography Open Database and relaxing it with the learned potential PET-OMat"}, "ground_state": {"method": "r²SCAN", "program": "dft", "energy_above_hull_meV_per_atom": 0, "magnetic_order": "none"}, "notes_on_the_results": {"notes": ["Without the coupling, neither edge is a threefold level that lies clear of the other bands, so no split-off energy is given."]}, "run_times": {"this_property": ["r²SCAN+SOC single point with band energies (7 atoms, 75 k-points, with a search for the band edges over many further k-points): 7 s on 16 vCPUs (AMD EPYC)."]}}